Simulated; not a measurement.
{"property": "how strain changes a hop's barrier", "host": "C54 TiSi2", "formula": "TiSi2", "defect": "Pt on a site of Ti paired with a vacancy of Ti", "symbol": "Pt_Ti–v_Ti", "method": "Plane-wave PAW DFT, in a supercell of 96 sites with 4×4×4 k-points, Methfessel–Paxton smearing of 0.2 eV and the defect's own symmetry, at 0 K and without vibrations, dispersion or spin–orbit coupling. The starts are the lowest form and the highest saddle of the lowest path for long-range travel that a search with elastic bands had found in r²SCAN, without strain and with an older build. That path keeps the vacancy within 4.9 Å of the guest. PBEsol relaxed the atoms to 0.005 eV/Å without strain, and to 0.01 at each strain of the series. The saddle, to twice those forces, came from a minimum-mode search on 2×2×2 k-points that tested its curvature and order once but not its ends, and was mostly followed by relaxations across that mode and our own Newton steps along it. r²SCAN and RPBE each moved the atoms again, without strain. Each method has its own lattice and elastic constants, and its cutoff's middle is 390 eV in PBEsol, 570 eV in r²SCAN and 390 eV in RPBE. Each relaxed cell was searched for lower electronic states of that symmetry. A strained one starts from the unstrained structure and magnetic order, so another form may come lower under strain. Dipoles come from the stress less the perfect supercell's, averaged over the defect's own symmetry.", "known_error": "This kind missed its check against measurements. The main methods missed five measured migration volumes, all small and four of them in metals, by 93% of their mean size on average, and one in its sign. PBEsol came within 15% on average of ten activation volumes of diffusion in Cu, Ag, Au and Al, but those are mostly the vacancy's formation. Five interstitials' anisotropies at rest in bcc metals came within 4% on average, though four were measured only as one range. No compound or saddle's anisotropy was checked. The k-mesh suits the barrier and the migration volume, in which its error mostly cancels, but is coarse for each state's own relaxation volume and dipole. ", "definitions": "Strain and stress are positive in tension. The conventional cell's a lies along x and its b in the plane of x and y, and tensors are listed as xx, yy, zz, yz, xz and xy. The elastic dipole is minus the formation energy's slope in the strain, with the atoms' chemical potentials fixed. The relaxation volume is that energy's slope in the pressure, where 1 Å³ is 6.24 meV/GPa. It's the crystal's change of volume at a fixed number of sites. An atom's listed neighbours are only its nearest, and may leave out bonds that are over about a tenth longer. So these volumes and the series leave out the new site that a vacancy's atom may take elsewhere, which its formation volume and enthalpy would include. The barrier is the saddle's energy over the lowest form's, which needn't lie beside it, and leaves out the defect's formation. The migration dipole is the saddle's less the mean over the lowest form's orientations, and a positive migration volume means that pressure raises the barrier. Under biaxial strain the crystal is a film on the named plane with a free face, and under uniaxial stress a bar along the named direction with free sides, both by linear elasticity.", "notes": ["In this host the slopes under biaxial strain or uniaxial stress may depend on the k-mesh. In three of eight repeats on a finer k-mesh in non-cubic metals, a single defect's slope under biaxial strain or uniaxial stress moved by 12 to 17%, while its volume held.", "Another path's top lay within 0.15 eV of this saddle, and could come lower under strain.", "The series changes the barrier by more than the margin at which the search met another saddle on this path. No such rival was strained, so at the larger strains this needn't be the barrier to travel.", "Without strain, one such path runs only along one line, or any equivalent one, and the search found none as low that spreads further."], "host_crystal": {"space_group": "Fddd", "a_b_c_Å": {"PBEsol": [4.761, 8.179, 8.499], "r²SCAN": [4.779, 8.228, 8.52], "RPBE": [4.836, 8.321, 8.611]}, "volume_per_atom_Å3": {"PBEsol": 13.79, "r²SCAN": 13.96, "RPBE": 14.44}, "bulk_modulus_GPa": {"PBEsol": 151, "r²SCAN": 147, "RPBE": 133}, "elastic_constants_in_PBEsol_GPa": {"C11": 336, "C12": 31, "C13": 87, "C22": 338, "C23": 27, "C33": 428, "C44": 76, "C55": 111, "C66": 124}}, "lowest_form": {"structure_in_PBEsol": {"point_group_within_0.04_Å": "1", "in_words": "One Pt has 4 Si at 2.52 to 2.60 Å and 3 Si at 2.75 to 2.82 Å, and lies on a site of Ti, which in the perfect crystal has 10 neighbours at a mean 2.66 Å. A site of Ti, which in the perfect crystal has 10 neighbours at a mean 2.66 Å, is empty, with 4 Si at 2.39 to 2.44 Å and 6 Si at 2.70 to 2.83 Å from its middle.", "nearest_atoms_Å": ["Pt 0.58 1.01 1.04", "Si 0.51 -0.38 -3.07", "Si -1.69 -1.65 -3.08", "Si -1.78 -0.47 0.97", "Si 0.52 -1.74 1.01", "Si 1.83 0.28 -1.02", "Si -0.62 1.82 -1.05", "Si -0.62 0.25 3.19", "Si 1.81 1.79 3.20", "Si 1.77 -2.33 -1.07", "Si -2.95 0.33 -1.07", "Si -2.96 -2.37 -1.04", "Si -0.60 -3.75 -1.06", "Si -1.85 2.43 1.11"]}, "Bader_charges_and_volumes_in_PBEsol": "Pt -1.25 e and 20.9 Å³; the perfect host's Si -0.54 e and 15.6 Å³; the perfect host's Ti +1.08 e and 10.2 Å³", "elastic_dipole_eV": {"PBEsol": [-9.5, -2.1, -4.7, 2.0, -0.3, 0.5], "r²SCAN": [-10.1, -0.6, -5.4, 2.0, -0.3, 0.3], "RPBE": [-8.8, -0.9, -4.7, 1.7, -0.3, 0.3]}, "relaxation_volume_Å3": {"PBEsol": -5.7, "r²SCAN": -5.5, "RPBE": -5.5}}, "saddle": {"structure_in_PBEsol": {"point_group_within_0.04_Å": "1", "in_words": "One Pt has 7 Si at 2.52 to 2.79 Å, and lies on a site of Ti, which in the perfect crystal has 10 neighbours at a mean 2.66 Å. One Ti lies between the sites, with 4 Si at 2.37 to 2.49 Å. A site of Ti, which in the perfect crystal has 10 neighbours at a mean 2.66 Å, is empty, with 2 Si at 2.40 Å, 6 Si at 2.64 to 2.76 Å and 2 Si at 2.99 to 3.14 Å from its middle. A site of Ti, which in the perfect crystal has 10 neighbours at a mean 2.66 Å, is empty, with 8 Si at 2.39 to 2.80 Å and 2 Si at 3.02 Å from its middle. The host's other largest moves are Si by 0.42 Å and Si by 0.32 Å.", "nearest_atoms_Å": ["Pt 2.27 -2.31 0.80", "Ti -0.71 0.70 -0.26", "Si 1.27 1.24 -1.45", "Si -0.25 0.46 -3.33", "Si 0.91 2.48 2.83", "Si -2.81 0.39 0.85", "Si -1.32 1.14 2.79", "Si -2.48 -0.86 -3.37", "Si -0.16 -1.31 0.94", "Si -1.40 2.80 -1.42", "Si 3.41 -3.04 -1.32", "Si 0.91 -1.31 -1.31", "Si 3.41 -1.50 2.94", "Si 0.96 -3.06 2.91", "Si -2.53 3.04 0.77", "Si 2.15 0.59 0.80", "Si -3.71 1.19 -1.32", "Si -1.41 -2.94 -1.37", "Si -3.76 -1.56 -1.30", "Si 2.21 3.20 0.77"]}, "Bader_charges_and_volumes_in_PBEsol": "Pt -1.23 e and 20.4 Å³; Ti +1.08 e and 11.7 Å³", "elastic_dipole_eV": {"PBEsol": [-0.9, 4.1, 5.0, -5.5, -7.6, 0.0], "r²SCAN": [-0.9, 6.5, 4.9, -5.3, -6.9, 0.0], "RPBE": [0.1, 5.7, 4.7, -5.0, -6.4, 0.0]}, "relaxation_volume_Å3": {"PBEsol": 2.8, "r²SCAN": 3.9, "RPBE": 4.2}}, "hop": {"largest_moves_between_its_ends": "Ti by (-1.2, -2.1, -2.2) Å", "barrier_eV": {"PBEsol": 4.42, "r²SCAN": 4.44, "RPBE": 4.1}, "migration_dipole_eV": {"PBEsol": [8.7, 6.2, 9.7, -5.5, -7.6, 0.0], "r²SCAN": [9.2, 7.1, 10.3, -5.3, -6.9, 0.0], "RPBE": [8.9, 6.7, 9.4, -5.0, -6.4, 0.0]}, "migration_volume_Å3": {"PBEsol": 8.5, "r²SCAN": 9.4, "RPBE": 9.7}, "slopes_of_the_barrier": {"meV_per_%_of_biaxial_strain": {"(0 0 1)": {"PBEsol": -123, "r²SCAN": -136, "RPBE": -130}}, "meV_per_%_of_strain_under_uniaxial_stress": {"[1 0 0]": {"PBEsol": -63, "r²SCAN": -68, "RPBE": -66}}}, "classical_rates_with_an_assumed_prefactor_of_1e13_per_s": {"at_400_°C": {"log10_of_hops_per_s": {"PBEsol": -20.1, "r²SCAN": -20.3, "RPBE": -17.7}, "factor_at_1_GPa_of_pressure": {"PBEsol": 0.4, "r²SCAN": 0.36, "RPBE": 0.35}, "range_of_the_methods_in_decades": 2.6}}}, "agreement_of_the_methods": "Each of the defect's volumes and slopes has 3 methods. Of the 5 that aren't close to zero, they agree on every sign, and their range is a median 10% of the largest size.", "series_in_PBEsol": {"hydrostatic_pressure": {"volume_change_%": [-1.5, 0.0, 1.5], "pressure_GPa": [2.35, 0.0, -2.19], "lowest_form": {"mean_distance_from_Pt_to_its_7_nearest_Si_Å": [2.646, 2.659, 2.671], "mean_distance_from_an_empty_site_of_Ti_to_its_neighbours_Å": [2.596, 2.612, 2.629]}, "saddle": {"mean_distance_from_Pt_to_its_7_nearest_Si_Å": [2.641, 2.651, 2.661], "mean_distance_from_an_empty_site_of_Ti_to_its_neighbours_less_any_that_has_left_its_site_Å": [2.694, 2.71, 2.727]}, "barrier_eV": [4.543, 4.424, 4.304]}, "biaxial_strain_on_(0 0 1)": {"strain_%": [-2.0, -1.0, 0.0, 1.0, 2.0], "stress_GPa": [-7.89, -3.73, 0.0, 3.33, 6.28], "volume_change_per_unit_strain": 1.73, "lowest_form": {"mean_distance_from_Pt_to_its_7_nearest_Si_Å": [2.633, 2.645, 2.659, 2.672, 2.685], "mean_distance_from_an_empty_site_of_Ti_to_its_neighbours_Å": [2.574, 2.593, 2.612, 2.632, 2.652]}, "saddle": {"mean_distance_from_Pt_to_its_7_nearest_Si_Å": [2.631, 2.641, 2.651, 2.662, 2.671], "mean_distance_from_an_empty_site_of_Ti_to_its_neighbours_less_any_that_has_left_its_site_Å": [2.671, 2.69, 2.71, 2.731, 2.752]}, "barrier_eV": [4.618, 4.534, 4.424, 4.29, 4.138]}, "uniaxial_stress_along_[1 0 0]": {"strain_%": [-1.0, 0.0, 1.0], "stress_GPa": [-3.27, 0.0, 3.06], "volume_change_per_unit_strain": 0.73, "lowest_form": {"mean_distance_from_Pt_to_its_7_nearest_Si_Å": [2.653, 2.659, 2.664], "mean_distance_from_an_empty_site_of_Ti_to_its_neighbours_Å": [2.605, 2.612, 2.62]}, "saddle": {"mean_distance_from_Pt_to_its_7_nearest_Si_Å": [2.644, 2.651, 2.658], "mean_distance_from_an_empty_site_of_Ti_to_its_neighbours_less_any_that_has_left_its_site_Å": [2.7, 2.71, 2.721]}, "barrier_eV": [4.479, 4.424, 4.354]}}, "run_times": ["PBEsol relaxation and search for lower states of the perfect supercell, in the DFT code (96 atoms): 91 s on 32 vCPUs (AMD EPYC).", "PBEsol relaxation and search for lower states, in the DFT code (95 atoms): 161 s on 32 vCPUs (AMD EPYC).", "PBEsol relaxations and searches for lower states under strain of the perfect supercell, in the DFT code, 3 runs (96 atoms): 197 to 378 s each on 32 vCPUs (AMD EPYC).", "PBEsol relaxations and searches for lower states under strain, in the DFT code, 3 runs (95 atoms): 339 to 2,425 s each on 32 vCPUs (AMD EPYC, Intel Xeon).", "PBEsol saddle search, in the DFT code (95 atoms): 597 s on 32 vCPUs (Intel Xeon).", "PBEsol saddle search and search for lower states, in the DFT code (95 atoms): 588 s on 32 vCPUs (Intel Xeon).", "PBEsol saddle searches and searches for lower states under strain, in the DFT code, 3 runs (95 atoms): 544 to 1,576 s each on 32 vCPUs (AMD EPYC 9755, Intel Xeon).", "r²SCAN relaxation and search for lower states of the perfect supercell, in the DFT code (96 atoms): 141 s on 32 vCPUs (AMD EPYC).", "r²SCAN relaxation and search for lower states, in the DFT code (95 atoms): 417 s on 32 vCPUs (AMD EPYC).", "r²SCAN saddle search and search for lower states, in the DFT code (95 atoms): 617 s on 32 vCPUs (Intel Xeon).", "RPBE relaxation and search for lower states of the perfect supercell, in the DFT code (96 atoms): 89 s on 32 vCPUs (AMD EPYC).", "RPBE relaxation and search for lower states, in the DFT code (95 atoms): 156 s on 32 vCPUs (AMD EPYC).", "RPBE saddle search and search for lower states, in the DFT code (95 atoms): 328 s on 32 vCPUs (Intel Xeon)."]}